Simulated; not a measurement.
{"series": "on hydroxylated α-Al₂O₃(0001), with 15.3 bridging OH per nm²: M(acac)₃ binds at O–H and loses acac as Hacac", "what_changes": "the central atom M", "about": "These values are gathered from the members' own records, and the series may have further members that aren't given here. A pair of members is compared in the methods that have both. The methods disagree on it if two put it in opposite orders, each by more than any stated margin, and it's otherwise too close to tell if one is within that margin. Signs are counted likewise. A percentage is null where the mean size is within the margin. Agreement between methods doesn't show that they're right.", "quantities": [{"quantity": "the barrier from the lowest earlier minimum on the surface to the saddle, in eV", "methods_and_checks": ["Plane-wave PAW DFT on slabs in VASP 6.6.1, with no zero-point terms. A learned potential proposed the structures, r²SCAN+rVV10 converged them, and any other method is a single point on those. This sort of step missed our check against measurements. Against 4 measured apparent activation energies, of silanes with silica's OH and of water with Al–CH₃, with zero-point terms added, r²SCAN+rVV10 was off by 0.27 eV on average (31% of their mean size), and too low in 2. On the same structures the error was 0.26 eV (30%) in HSE06-D3(BJ), 0.28 eV (33%) in rev-vdW-DF2, 0.48 eV (56%) in RPBE. Of 5 differences over 0.3 eV between those cases, r²SCAN+rVV10 had the right sign in 3, and was off by 0.45 eV (55%) on average. One reference was measured in supercritical CO₂, and one is our slope through two measured rates. No barrier of a metal precursor, or on a nitride, was checked. As a rough test of energies, one molecule's ligand exchanges in r²SCAN+rVV10 released this share of a whole cycle's measured heat, which includes the film's condensation: 72% for Al₂O₃. These checks, and any counts of repeated searches, are from calculations in our DFT code, another code. On our DFT code's structures for 81 cases, VASP's barriers and energies differed from that code's by a mean 0.016 eV in r²SCAN+rVV10 (1.4% of their mean size), by 0.009 eV or less in HSE06-D3(BJ) and RPBE (under 1%), and by 0.031 eV in rev-vdW-DF2 (3%). In the 38 quickest of 64 cases that were repeated whole, r²SCAN+rVV10's values differed by a median 0.013 eV (1%). But three of those searches ended with another path or site, and had values up to fourfold, or 1.5 eV, apart. RPBE has no dispersion term, so can put a state that dispersion binds, as it does a large adsorbed molecule, far too high. The methods' agreement is therefore also counted without it."], "members": [{"member": "Al", "note": "Its own record lists a doubt. Its path starts with a bond already parted, so its barrier may be only a later part's.", "r²SCAN+rVV10": 0.95, "HSE06-D3(BJ)": 1.06, "rev-vdW-DF2": 0.96, "RPBE": 1.29}, {"member": "In", "note": "Its own record lists a doubt.", "r²SCAN+rVV10": 1.32, "HSE06-D3(BJ)": 1.32, "rev-vdW-DF2": 1.27, "RPBE": 1.48}], "agreement": {"margin": 0.03, "all methods but RPBE": {"on_each_member's_sign": {"agree": 2, "disagree": 0}, "on_each_pair's_order": {"agree": 1, "disagree": 0}}, "all methods": {"on_each_member's_sign": {"agree": 2, "disagree": 0}, "on_each_pair's_order": {"agree": 1, "disagree": 0}}, "HSE06-D3(BJ) against r²SCAN+rVV10": {"on_each_member's_sign": {"agree": 2, "disagree": 0}, "on_each_pair's_order": {"agree": 1, "disagree": 0}, "mean_difference": 0.055, "mean_absolute_difference_as_percent_of_the_mean_size": 4.8, "mean_absolute_difference_in_changes_between_members_as_percent_of_their_mean_size": 29.7}, "rev-vdW-DF2 against r²SCAN+rVV10": {"on_each_member's_sign": {"agree": 2, "disagree": 0}, "on_each_pair's_order": {"agree": 1, "disagree": 0}, "mean_difference": -0.02, "mean_absolute_difference_as_percent_of_the_mean_size": 2.6, "mean_absolute_difference_in_changes_between_members_as_percent_of_their_mean_size": 16.2}, "RPBE against r²SCAN+rVV10": {"on_each_member's_sign": {"agree": 2, "disagree": 0}, "on_each_pair's_order": {"agree": 1, "disagree": 0}, "mean_difference": 0.25, "mean_absolute_difference_as_percent_of_the_mean_size": 22.0, "mean_absolute_difference_in_changes_between_members_as_percent_of_their_mean_size": 48.6}}}, {"quantity": "the largest rise on the whole way from the reactants to the products, any desorption included, in eV", "methods_and_checks": ["Plane-wave PAW DFT on slabs in VASP 6.6.1, with no zero-point terms. A learned potential proposed the structures, r²SCAN+rVV10 converged them, and any other method is a single point on those. This sort of step missed our check against measurements. Against 4 measured apparent activation energies, of silanes with silica's OH and of water with Al–CH₃, with zero-point terms added, r²SCAN+rVV10 was off by 0.27 eV on average (31% of their mean size), and too low in 2. On the same structures the error was 0.26 eV (30%) in HSE06-D3(BJ), 0.28 eV (33%) in rev-vdW-DF2, 0.48 eV (56%) in RPBE. Of 5 differences over 0.3 eV between those cases, r²SCAN+rVV10 had the right sign in 3, and was off by 0.45 eV (55%) on average. One reference was measured in supercritical CO₂, and one is our slope through two measured rates. No barrier of a metal precursor, or on a nitride, was checked. As a rough test of energies, one molecule's ligand exchanges in r²SCAN+rVV10 released this share of a whole cycle's measured heat, which includes the film's condensation: 72% for Al₂O₃. These checks, and any counts of repeated searches, are from calculations in our DFT code, another code. On our DFT code's structures for 81 cases, VASP's barriers and energies differed from that code's by a mean 0.016 eV in r²SCAN+rVV10 (1.4% of their mean size), by 0.009 eV or less in HSE06-D3(BJ) and RPBE (under 1%), and by 0.031 eV in rev-vdW-DF2 (3%). In the 38 quickest of 64 cases that were repeated whole, r²SCAN+rVV10's values differed by a median 0.013 eV (1%). But three of those searches ended with another path or site, and had values up to fourfold, or 1.5 eV, apart. RPBE has no dispersion term, so can put a state that dispersion binds, as it does a large adsorbed molecule, far too high. The methods' agreement is therefore also counted without it."], "members": [{"member": "Al", "note": "Its own record lists a doubt. Its path starts with a bond already parted, so its barrier may be only a later part's.", "r²SCAN+rVV10": 1.51, "HSE06-D3(BJ)": 1.4, "rev-vdW-DF2": 1.39, "RPBE": 2.87}, {"member": "In", "note": "Its own record lists a doubt.", "r²SCAN+rVV10": 1.45, "HSE06-D3(BJ)": 1.34, "rev-vdW-DF2": 1.31, "RPBE": 2.67}], "agreement": {"margin": 0.03, "all methods but RPBE": {"on_each_member's_sign": {"agree": 2, "disagree": 0}, "on_each_pair's_order": {"agree": 1, "disagree": 0}}, "all methods": {"on_each_member's_sign": {"agree": 2, "disagree": 0}, "on_each_pair's_order": {"agree": 1, "disagree": 0}}, "HSE06-D3(BJ) against r²SCAN+rVV10": {"on_each_member's_sign": {"agree": 2, "disagree": 0}, "on_each_pair's_order": {"agree": 1, "disagree": 0}, "mean_difference": -0.11, "mean_absolute_difference_as_percent_of_the_mean_size": 7.4, "mean_absolute_difference_in_changes_between_members_as_percent_of_their_mean_size": 0.0}, "rev-vdW-DF2 against r²SCAN+rVV10": {"on_each_member's_sign": {"agree": 2, "disagree": 0}, "on_each_pair's_order": {"agree": 1, "disagree": 0}, "mean_difference": -0.13, "mean_absolute_difference_as_percent_of_the_mean_size": 8.8, "mean_absolute_difference_in_changes_between_members_as_percent_of_their_mean_size": 33.3}, "RPBE against r²SCAN+rVV10": {"on_each_member's_sign": {"agree": 2, "disagree": 0}, "on_each_pair's_order": {"agree": 1, "disagree": 0}, "mean_difference": 1.29, "mean_absolute_difference_as_percent_of_the_mean_size": 87.2, "mean_absolute_difference_in_changes_between_members_as_percent_of_their_mean_size": 233.3}}}, {"quantity": "the saddle's energy from the gas, in eV", "methods_and_checks": ["Plane-wave PAW DFT on slabs in VASP 6.6.1, with no zero-point terms. A learned potential proposed the structures, r²SCAN+rVV10 converged them, and any other method is a single point on those. This sort of step missed our check against measurements. Against 4 measured apparent activation energies, of silanes with silica's OH and of water with Al–CH₃, with zero-point terms added, r²SCAN+rVV10 was off by 0.27 eV on average (31% of their mean size), and too low in 2. On the same structures the error was 0.26 eV (30%) in HSE06-D3(BJ), 0.28 eV (33%) in rev-vdW-DF2, 0.48 eV (56%) in RPBE. Of 5 differences over 0.3 eV between those cases, r²SCAN+rVV10 had the right sign in 3, and was off by 0.45 eV (55%) on average. One reference was measured in supercritical CO₂, and one is our slope through two measured rates. No barrier of a metal precursor, or on a nitride, was checked. As a rough test of energies, one molecule's ligand exchanges in r²SCAN+rVV10 released this share of a whole cycle's measured heat, which includes the film's condensation: 72% for Al₂O₃. These checks, and any counts of repeated searches, are from calculations in our DFT code, another code. On our DFT code's structures for 81 cases, VASP's barriers and energies differed from that code's by a mean 0.016 eV in r²SCAN+rVV10 (1.4% of their mean size), by 0.009 eV or less in HSE06-D3(BJ) and RPBE (under 1%), and by 0.031 eV in rev-vdW-DF2 (3%). In the 38 quickest of 64 cases that were repeated whole, r²SCAN+rVV10's values differed by a median 0.013 eV (1%). But three of those searches ended with another path or site, and had values up to fourfold, or 1.5 eV, apart. RPBE has no dispersion term, so can put a state that dispersion binds, as it does a large adsorbed molecule, far too high. The methods' agreement is therefore also counted without it."], "members": [{"member": "Al", "note": "Its own record lists a doubt. Its path starts with a bond already parted, so its barrier may be only a later part's.", "r²SCAN+rVV10": -0.53, "HSE06-D3(BJ)": -0.55, "rev-vdW-DF2": -0.37, "RPBE": 2.87}, {"member": "In", "note": "Its own record lists a doubt.", "r²SCAN+rVV10": -0.61, "HSE06-D3(BJ)": -0.69, "rev-vdW-DF2": -0.45, "RPBE": 2.67}], "agreement": {"margin": 0.03, "all methods but RPBE": {"on_each_member's_sign": {"agree": 2, "disagree": 0}, "on_each_pair's_order": {"agree": 1, "disagree": 0}}, "all methods": {"on_each_member's_sign": {"agree": 0, "disagree": 2}, "on_each_pair's_order": {"agree": 1, "disagree": 0}}, "HSE06-D3(BJ) against r²SCAN+rVV10": {"on_each_member's_sign": {"agree": 2, "disagree": 0}, "on_each_pair's_order": {"agree": 1, "disagree": 0}, "mean_difference": -0.05, "mean_absolute_difference_as_percent_of_the_mean_size": 8.8, "mean_absolute_difference_in_changes_between_members_as_percent_of_their_mean_size": 75.0}, "rev-vdW-DF2 against r²SCAN+rVV10": {"on_each_member's_sign": {"agree": 2, "disagree": 0}, "on_each_pair's_order": {"agree": 1, "disagree": 0}, "mean_difference": 0.16, "mean_absolute_difference_as_percent_of_the_mean_size": 28.1, "mean_absolute_difference_in_changes_between_members_as_percent_of_their_mean_size": 0.0}, "RPBE against r²SCAN+rVV10": {"on_each_member's_sign": {"agree": 0, "disagree": 2}, "on_each_pair's_order": {"agree": 1, "disagree": 0}, "mean_difference": 3.34, "mean_absolute_difference_as_percent_of_the_mean_size": 586.0, "mean_absolute_difference_in_changes_between_members_as_percent_of_their_mean_size": 150.0}}}, {"quantity": "the adsorption energy, in eV", "methods_and_checks": ["Plane-wave PAW DFT on slabs in VASP 6.6.1, with no zero-point terms. A learned potential proposed the structures, r²SCAN+rVV10 converged them, and any other method is a single point on those. This sort of step missed our check against measurements. Against 4 measured apparent activation energies, of silanes with silica's OH and of water with Al–CH₃, with zero-point terms added, r²SCAN+rVV10 was off by 0.27 eV on average (31% of their mean size), and too low in 2. On the same structures the error was 0.26 eV (30%) in HSE06-D3(BJ), 0.28 eV (33%) in rev-vdW-DF2, 0.48 eV (56%) in RPBE. Of 5 differences over 0.3 eV between those cases, r²SCAN+rVV10 had the right sign in 3, and was off by 0.45 eV (55%) on average. One reference was measured in supercritical CO₂, and one is our slope through two measured rates. No barrier of a metal precursor, or on a nitride, was checked. As a rough test of energies, one molecule's ligand exchanges in r²SCAN+rVV10 released this share of a whole cycle's measured heat, which includes the film's condensation: 72% for Al₂O₃. These checks, and any counts of repeated searches, are from calculations in our DFT code, another code. On our DFT code's structures for 81 cases, VASP's barriers and energies differed from that code's by a mean 0.016 eV in r²SCAN+rVV10 (1.4% of their mean size), by 0.009 eV or less in HSE06-D3(BJ) and RPBE (under 1%), and by 0.031 eV in rev-vdW-DF2 (3%). In the 38 quickest of 64 cases that were repeated whole, r²SCAN+rVV10's values differed by a median 0.013 eV (1%). But three of those searches ended with another path or site, and had values up to fourfold, or 1.5 eV, apart. RPBE has no dispersion term, so can put a state that dispersion binds, as it does a large adsorbed molecule, far too high. The methods' agreement is therefore also counted without it."], "members": [{"member": "Al", "note": "Its own record lists a doubt. In its adsorbed state a bond of the surface's own has already changed. Its path starts with a bond already parted, so its barrier may be only a later part's.", "r²SCAN+rVV10": -1.48, "HSE06-D3(BJ)": -1.61, "rev-vdW-DF2": -1.33, "RPBE": 1.58}, {"member": "In", "note": "Its own record lists a doubt.", "r²SCAN+rVV10": -1.94, "HSE06-D3(BJ)": -2.01, "rev-vdW-DF2": -1.72, "RPBE": 1.19}], "agreement": {"margin": 0.03, "all methods but RPBE": {"on_each_member's_sign": {"agree": 2, "disagree": 0}, "on_each_pair's_order": {"agree": 1, "disagree": 0}}, "all methods": {"on_each_member's_sign": {"agree": 0, "disagree": 2}, "on_each_pair's_order": {"agree": 1, "disagree": 0}}, "HSE06-D3(BJ) against r²SCAN+rVV10": {"on_each_member's_sign": {"agree": 2, "disagree": 0}, "on_each_pair's_order": {"agree": 1, "disagree": 0}, "mean_difference": -0.1, "mean_absolute_difference_as_percent_of_the_mean_size": 5.8, "mean_absolute_difference_in_changes_between_members_as_percent_of_their_mean_size": 13.0}, "rev-vdW-DF2 against r²SCAN+rVV10": {"on_each_member's_sign": {"agree": 2, "disagree": 0}, "on_each_pair's_order": {"agree": 1, "disagree": 0}, "mean_difference": 0.185, "mean_absolute_difference_as_percent_of_the_mean_size": 10.8, "mean_absolute_difference_in_changes_between_members_as_percent_of_their_mean_size": 15.2}, "RPBE against r²SCAN+rVV10": {"on_each_member's_sign": {"agree": 0, "disagree": 2}, "on_each_pair's_order": {"agree": 1, "disagree": 0}, "mean_difference": 3.09, "mean_absolute_difference_as_percent_of_the_mean_size": 181.0, "mean_absolute_difference_in_changes_between_members_as_percent_of_their_mean_size": 15.2}}}, {"quantity": "the reaction energy, in eV", "methods_and_checks": ["Plane-wave PAW DFT on slabs in VASP 6.6.1, with no zero-point terms. A learned potential proposed the structures, r²SCAN+rVV10 converged them, and any other method is a single point on those. This sort of step missed our check against measurements. Against 4 measured apparent activation energies, of silanes with silica's OH and of water with Al–CH₃, with zero-point terms added, r²SCAN+rVV10 was off by 0.27 eV on average (31% of their mean size), and too low in 2. On the same structures the error was 0.26 eV (30%) in HSE06-D3(BJ), 0.28 eV (33%) in rev-vdW-DF2, 0.48 eV (56%) in RPBE. Of 5 differences over 0.3 eV between those cases, r²SCAN+rVV10 had the right sign in 3, and was off by 0.45 eV (55%) on average. One reference was measured in supercritical CO₂, and one is our slope through two measured rates. No barrier of a metal precursor, or on a nitride, was checked. As a rough test of energies, one molecule's ligand exchanges in r²SCAN+rVV10 released this share of a whole cycle's measured heat, which includes the film's condensation: 72% for Al₂O₃. These checks, and any counts of repeated searches, are from calculations in our DFT code, another code. On our DFT code's structures for 81 cases, VASP's barriers and energies differed from that code's by a mean 0.016 eV in r²SCAN+rVV10 (1.4% of their mean size), by 0.009 eV or less in HSE06-D3(BJ) and RPBE (under 1%), and by 0.031 eV in rev-vdW-DF2 (3%). In the 38 quickest of 64 cases that were repeated whole, r²SCAN+rVV10's values differed by a median 0.013 eV (1%). But three of those searches ended with another path or site, and had values up to fourfold, or 1.5 eV, apart. RPBE has no dispersion term, so can put a state that dispersion binds, as it does a large adsorbed molecule, far too high. The methods' agreement is therefore also counted without it."], "members": [{"member": "Al", "note": "Its own record lists a doubt. Its path starts with a bond already parted, so its barrier may be only a later part's.", "r²SCAN+rVV10": -0.18, "HSE06-D3(BJ)": -0.48, "rev-vdW-DF2": -0.19, "RPBE": 1.11}, {"member": "In", "note": "Its own record lists a doubt.", "r²SCAN+rVV10": -0.97, "HSE06-D3(BJ)": -1.17, "rev-vdW-DF2": -0.88, "RPBE": 1.06}], "agreement": {"margin": 0.03, "all methods but RPBE": {"on_each_member's_sign": {"agree": 2, "disagree": 0}, "on_each_pair's_order": {"agree": 1, "disagree": 0}}, "all methods": {"on_each_member's_sign": {"agree": 0, "disagree": 2}, "on_each_pair's_order": {"agree": 1, "disagree": 0}}, "HSE06-D3(BJ) against r²SCAN+rVV10": {"on_each_member's_sign": {"agree": 2, "disagree": 0}, "on_each_pair's_order": {"agree": 1, "disagree": 0}, "mean_difference": -0.25, "mean_absolute_difference_as_percent_of_the_mean_size": 43.5, "mean_absolute_difference_in_changes_between_members_as_percent_of_their_mean_size": 12.7}, "rev-vdW-DF2 against r²SCAN+rVV10": {"on_each_member's_sign": {"agree": 2, "disagree": 0}, "on_each_pair's_order": {"agree": 1, "disagree": 0}, "mean_difference": 0.04, "mean_absolute_difference_as_percent_of_the_mean_size": 8.7, "mean_absolute_difference_in_changes_between_members_as_percent_of_their_mean_size": 12.7}, "RPBE against r²SCAN+rVV10": {"on_each_member's_sign": {"agree": 0, "disagree": 2}, "on_each_pair's_order": {"agree": 1, "disagree": 0}, "mean_difference": 1.66, "mean_absolute_difference_as_percent_of_the_mean_size": 288.7, "mean_absolute_difference_in_changes_between_members_as_percent_of_their_mean_size": 93.7}}}]}